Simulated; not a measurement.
{"formula": "Ca5VO6", "space_group": "C2/m", "property": "lattice thermal conductivity", "of": {"temperature_K": 600}, "method": {"name": "the phonons' Boltzmann equation with three-phonon, four-phonon and isotope scattering but none by spins, and wave-like tunnelling between branches, on forces from r²SCAN+U", "program": "The DFT code, phono3py 4.13 and FourPhonon 1.3, with our own scripts for the force constants", "known_error": "In our test of r²SCAN near 300 K on 44 crystals that are bonded in three dimensions, it lay typically 13% above single crystals' measured values and 50% above polycrystals', and one in ten was off by a factor of 2. None of those was a metal or a magnet, or held hydrogen."}, "notes": ["The crystal is taken as perfectly ordered, and any mixing of its elements on one kind of site, as in a solid solution, would usually lower the conductivity, and greatly if their masses differ widely.", "The conductivity is a mean over directions, for the perfect lattice as it is at 0 K, whether or not that survives to this temperature.", "The force constants were fitted to the forces in 58 randomly displaced supercells, with Born charges found by perturbation theory with PBEsol+U, on the crystal as relaxed in that, with a U of 2.4 eV on V.", "The forces are those of the antiferromagnetic state that was calculated, at 0 K. Heat that the spins carry is left out, and so is their scattering of phonons. That scattering would lower the lattice's part, above all where the spins are disordered. In our test at 300 K, MnF₂, MnO and MnTe, and NiO and Fe₂O₃ with a U, came out at 0.7 to 1.4 times their measured conductivities, but Cr₂O₃ at 3.4 times.", "The strongest bonds set the cubic forces' share, which says little of a loosely held atom.", "The carriers' medians are weighted by the heat that each mode carries, and that of the free path needn't be the product of the other two. These medians follow whichever modes still carry the heat, so more scattering can raise them.", "Branches are counted from the lowest at each wavevector.", "The phonons' mesh has 810 wavevectors, and a listed mode's share of the heat is that of all its equivalent wavevectors together. The modes nearest Γ also stand for the longer waves that the mesh misses, so their shares, and those of the lowest frequencies, depend on the mesh.", "Tunnelling between branches is in the conductivity, and is left out of the shares of the heat and of the medians.", "The grains' walls are taken to scatter every phonon. The values by axis within one grain have the bulk crystal's tunnelling.", "This cell is nearly made up of copies of a smaller one, whose branches it folds together, so tunnelling's share isn't settled. In our test, on structures that a learned potential relaxed and with its forces, practically pure MgO, Si and AlN in cells of 16 to 64 atoms got 11 to 25% less conductivity than in their own cells, and up to 22% of it counted as tunnelling, against under 1%.", "An element's sites are numbered in the order in which the structure lists them.", "The heat capacity and the diffusivity too are the vibrations' alone.", "Wavevectors q are in the reciprocal axes of the conventional cell.", "The remaining notes are on the crystal's structure and ground state.", "In our tests on oxides, the gap in r²SCAN with a U missed measured ones by 0.5 eV on average, and was about as often too wide as too narrow.", "r²SCAN+U can choose the wrong magnetic order, or give one to a crystal that really has none."], "caution": "The crystal's structure or ground state is in some doubt; see the notes after the results.", "values": {"conductivity_W_per_m_K": 8.3, "conductivity_by_axis_W_per_m_K": {"a": 8.5, "b": 8.2, "c": 8.6}, "principal_conductivities_W_per_m_K": [7.9, 8.2, 8.9], "isotopically_pure_conductivity_W_per_m_K": 8.4, "conductivity_in_100_nm_grains_W_per_m_K": 5.5, "conductivity_by_axis_within_one_100_nm_grain_W_per_m_K": {"a": 5.7, "b": 5.3, "c": 5.7}, "frequency_below_which_heat_is_carried_in_100_nm_grains_cm-1": {"50%": 130, "90%": 262}, "percent_of_heat_by_the_lowest_three_branches_in_100_nm_grains": 66, "lattice_thermal_diffusivity_mm2_per_s": 2.8, "isochoric_heat_capacity_MJ_per_m3_K": 3.02, "heat_carriers": {"median_free_path_nm": 31, "median_speed_km_per_s": 4.4, "median_lifetime_ps": 6.3, "percent_of_heat_capacity_that_carries_half_the_heat": 0.65}, "frequency_below_which_heat_is_carried_cm-1": {"50%": 93, "90%": 239}, "percent_of_heat_by_frequency_cm-1": {"0 to 50": 22, "50 to 100": 31, "100 to 150": 20, "150 to 200": 9, "200 to 250": 10, "250 to 300": 3, "over 300": 5}, "percent_of_heat_by_branch": {"1": 44, "2": 17, "3": 17, "4": 2, "5": 1, "6": 1, "7 to 36": 19}, "modes_that_carry_the_most_heat": [{"branch": 1, "at": "q = (0, 1/5, 0)", "equivalent_wavevectors": 2, "frequency_cm-1": 30, "speed_km_per_s": 4.6, "lifetime_ps": 160, "percent_of_heat": 5.3}, {"branch": 2, "at": "q = (1/9, 0, −1/9)", "equivalent_wavevectors": 2, "frequency_cm-1": 36, "speed_km_per_s": 4.5, "lifetime_ps": 120, "percent_of_heat": 3.9}, {"branch": 1, "at": "q = (1/9, 0, −1/9)", "equivalent_wavevectors": 2, "frequency_cm-1": 35, "speed_km_per_s": 4.5, "lifetime_ps": 120, "percent_of_heat": 3.7}, {"branch": 1, "at": "q = (0, 1/5, 1/9)", "equivalent_wavevectors": 4, "frequency_cm-1": 44, "speed_km_per_s": 4.5, "lifetime_ps": 63, "percent_of_heat": 3.4}, {"branch": 1, "at": "q = (1/9, 1/5, 0)", "equivalent_wavevectors": 4, "frequency_cm-1": 44, "speed_km_per_s": 4.5, "lifetime_ps": 53, "percent_of_heat": 2.9}, {"branch": 3, "at": "q = (1/9, 0, 0)", "equivalent_wavevectors": 2, "frequency_cm-1": 53, "speed_km_per_s": 7.8, "lifetime_ps": 27, "percent_of_heat": 2.5}, {"branch": 3, "at": "q = (0, 0, 1/9)", "equivalent_wavevectors": 2, "frequency_cm-1": 54, "speed_km_per_s": 7.8, "lifetime_ps": 26, "percent_of_heat": 2.4}, {"branch": 1, "at": "q = (1/9, 1/5, 1/9)", "equivalent_wavevectors": 4, "frequency_cm-1": 59, "speed_km_per_s": 4.4, "lifetime_ps": 49, "percent_of_heat": 2.1}], "heat_capacity_weighted_anharmonic_linewidth_percent_of_frequency": 3.4, "that_linewidth_without_four_phonon_scattering_percent": 2.1, "cubic_forces_at_classical_thermal_displacements_percent_of_harmonic": 21, "four_phonon_percent_of_heat_carrying_phonons_scattering": 12, "tunnelling_percent_of_conductivity": null}, "structure": {"cell": {"a": 5.77, "b": 9.994, "c": 5.762, "beta": 109.48}, "sites": [["Ca", "2a", 0, 0, 0], ["Ca", "4g", 0, 0.3354, 0], ["Ca", "4h", 0, 0.167, 0.5], ["V", "2d", 0, 0.5, 0.5], ["O", "4i", 0.2591, 0, 0.7425], ["O", "8j", 0.2426, 0.339, 0.7448]], "relaxed_in": "r²SCAN+U (U = 1 eV on V)", "starting_structure": "a calculated one from the Alexandria database"}, "ground_state": {"method": "r²SCAN+U", "program": "dft", "energy_above_hull_meV_per_atom": 28, "magnetic_order": "antiferromagnetic"}, "notes_on_the_results": {"notes": ["The direction of the lowest principal value lies 32° from the normal to b and c.", "The conductivity would be 16% higher without four-phonon scattering, and unchanged in the relaxation-time approximation.", "Our own correction for the longest sound waves, which phono3py's mesh samples poorly, gives 13% of the conductivity.", "Tunnelling isn't calculated again for the mean values without four-phonon scattering, with one isotope of each element and in grains, but is held at 0.71 W/(m K).", "By the fitted force constants, the lowest optical mode at Γ is 189 cm⁻¹, moving the atoms mostly along a, with 71% of its kinetic energy on Ca (31% on Ca1 and 26% on Ca2) and 29% on V; and the lowest mode of the waves that double the cell, at q = (0, 0, 1/2), is 135 cm⁻¹, moving the atoms mostly along b, with 46% of its kinetic energy on Ca (46% on Ca3), 37% on V and 16% on O (10% on O2).", "A separate calculation of its harmonic spectrum, by frozen waves, found no imaginary mode at its own wavevectors.", "The remaining notes are on the crystal's structure and ground state.", "The lowest calculated mixture of competing phases rests on the fitted energy of V, with which that metal's compounds are usually off by 0.1 eV for each of its atoms, and seldom by over 0.3. Alloys and other metal-rich compounds of V are left out in r²SCAN+U, and one of them might lower the mixture."]}, "run_times": {"this_property": ["Drawing of randomly displaced supercells: 2 s on 4 vCPUs (AMD EPYC).", "r²SCAN+U single point, 62 runs (spin-polarised): from 17 s (72 atoms, 4 k-points) to 1.8 min (120 atoms, 2×2×2 k-mesh) on 16 vCPUs, summing to 45 min.", "PBEsol+U single point (24 atoms, 30 k-points, spin-polarised): 17 s on 4 vCPUs (AMD EPYC).", "PBEsol+U single point (24 atoms, 147 k-points, spin-polarised): 17 s on 16 vCPUs (AMD EPYC).", "PBEsol+U relaxation (24 atoms, 30 k-points, spin-polarised, 5 steps): 11 s on 16 vCPUs (AMD EPYC).", "PBEsol+U single point with band energies, 3 runs (24 atoms, 147 k-points, spin-polarised): from 23 s (bands at 41 k-points) to 34 s (bands at 92 k-points) on 16 vCPUs (AMD EPYC), summing to 83 s.", "PBEsol+U DFPT permittivity and Born charges with their ground state (24 atoms, 48 k-points, 96-point k-mesh for the field's response in a reduced basis, spin-polarised): 4.8 min on 16 vCPUs (AMD EPYC).", "phono3py and FourPhonon, phonon Boltzmann transport with three-phonon scattering and randomly sampled four-phonon processes, after a fit of force constants to given forces (12 atoms, 810 three-phonon q-points): 6.7 min on 16 vCPUs (AMD EPYC).", "Together these used 16 vCPU-hours."]}}